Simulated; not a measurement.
{"formula": "KCuCrSe3", "space_group": "P2_1/m", "property": "relaxed structure and formation energy", "method": {"name": "r²SCAN", "program": "dft", "known_error": "On magnetic metals in our tests, it missed measured formation enthalpies by 0.08 eV per atom and volumes by 2% on average. Its competing phases and elements may have used any of our builds. Put on one zero, their energies agreed within 0.13 meV per atom in nine of ten, but about one magnetic run in fifty ended in another state."}, "notes": ["A learned potential took the relaxation's first steps, and DFT finished it. No distortion of lower symmetry was looked for, except any that an order of spins or orbitals brings, so the crystal may be unstable against one.", "The hull is built from a list of measured and predicted phases of these elements, in the same method. Most of those were relaxed by a learned potential and then loosely by DFT, which in a few left the potential's cell as it was.", "In our tests the cohesive energies of 22 transition metals missed by 0.4 eV per atom on average, and a compound carries its elements' errors in proportion.", "The states at the Fermi level are averaged over about 0.1 eV.", "A label such as Se1 counts that element's sites, in the structure's order.", "The formation energy is relative to bcc K, fcc Cu, antiferromagnetic bcc Cr and trigonal Se.", "Without a U, r²SCAN can turn an insulating sulfide or selenide with moments into a metal, as r²SCAN did GaV₄S₈ in our tests, though most such metals had no gap in HSE06 either.", "r²SCAN can give a metal moments that are too large, or that the real one lacks, and can choose the wrong order."], "caution": "Some of these results are doubtful; see the notes after them.", "structure": {"cell": {"a": 8.576, "b": 3.744, "c": 9.451, "beta": 113.37}, "sites": [["K", "2e", 0.222, 0.25, 0.25], ["Cu", "2e", 0.0786, 0.25, 0.5992], ["Cr", "2e", 0.6767, 0.25, 0.15], ["Se", "2e", 0.1271, 0.25, 0.864], ["Se", "2e", 0.5294, 0.25, 0.8593], ["Se", "2e", 0.7709, 0.25, 0.4476]], "relaxed_in": "r²SCAN", "before_relaxation": {"source": "a calculated one from the Alexandria database", "space_group": "P2_1/m", "cell": {"a": 8.536, "b": 3.766, "c": 9.57, "beta": 113.93}, "sites": [["K", "2e", 0.2301, 0.25, 0.2569], ["Cu", "2e", 0.0792, 0.25, 0.6016], ["Cr", "2e", 0.6821, 0.25, 0.1548], ["Se", "2e", 0.126, 0.25, 0.8644], ["Se", "2e", 0.5287, 0.25, 0.865], ["Se", "2e", 0.7641, 0.25, 0.4425]]}}, "values": {"formation_energy_eV_per_atom": -0.833, "energy_above_hull_meV_per_atom": 3, "cohesive_energy_eV_per_atom": 3.47, "band_gap_eV": 0.0, "states_at_fermi_level_per_eV_per_atom": 0.27, "unenhanced_sommerfeld_coefficient_mJ_per_K2_per_mol_of_atoms": 0.64, "density_g_per_cm3": 4.67, "volume_Å3_per_atom": 23.21, "magnetic_order": "ferromagnetic", "kind_of_order_is_decided_in_this_method": false, "net_moment_μB_per_formula_unit": 2.53, "dimensions_of_bonding": 3, "is_polar": false, "nearest_neighbours_Å": {"Cu–Se": 2.37, "Cr–Se": 2.53, "K–Se": 3.3}, "neighbours": {"K": "7 Se at 3.30 to 3.41 Å", "Cu": "4 Se (1 at 2.37, 2 at 2.41 and 1 at 2.45 Å) and 2 Cu at 2.61 Å [CuSe₄ tetrahedron, angles 102 to 115°]", "Cr": "6 Se at 2.53 to 2.60 Å [CrSe₆ octahedron, angles 86 to 97°]", "Se1": "1 Cu at 2.37 Å, 2 Cr at 2.56 Å and 3 K (2 at 3.33 and 1 at 3.41 Å)", "Se2": "3 Cr (1 at 2.53 and 2 at 2.55 Å) and 2 K at 3.30 Å", "Se3": "3 Cu (2 at 2.41 and 1 at 2.45 Å), 1 Cr at 2.60 Å and 2 K at 3.40 Å"}, "shortest_distances_of_other_pairs_Å": {"Cu–Cr": 3.1, "Cr–Cr": 3.73, "K–K": 3.74, "K–Cu": 3.89}, "lowest_mixture_of_other_formulas": [{"formula": "CuCr2Se4", "space_group": "Fd-3m", "share_of_atoms": 0.318, "formation_energy_eV_per_atom": -0.709, "structure_is_from": "the Materials Project"}, {"formula": "KCrSe2", "space_group": "R-3m", "share_of_atoms": 0.303, "formation_energy_eV_per_atom": -1.127, "structure_is_by_analogy": true}, {"formula": "KCu2Se2", "space_group": "I4/mmm", "share_of_atoms": 0.303, "formation_energy_eV_per_atom": -0.648, "structure_is_from": "the Materials Project"}, {"formula": "K2Se3", "space_group": "Cmc2_1", "share_of_atoms": 0.076, "formation_energy_eV_per_atom": -0.954, "structure_is_from": "the Materials Project"}], "energy_above_that_mixture_meV_per_atom": 3}, "notes_on_the_results": {"notes": ["Through its 4 Se, Cu shares edges with 2 Cu and 2 Cr, and corners with 2 Cu (Cu–Se–Cu 102°) and 1 Cr. Through its 6 Se, Cr shares edges with 2 Cu and 4 Cr, and a corner with 1 Cu. That count leaves out K.", "Another structure of this formula, one from OQMD in space group Pnma, lies 2 meV per atom below the crystal, which counts as a tie, and has nearly the same volume.", "The magnetic order is undecided, since the lowest states are too close to rank with confidence.", "Its electrons could fill whole bands, but these overlap the next by at least 1.04 eV."]}, "run_times": {"relaxation_and_ground_state": ["The learned potential PET-OMat, first guess at the structure, which DFT may not use (12 atoms): 13 s on 4 vCPUs (AMD EPYC).", "r²SCAN single point, 2 runs (12 atoms): 20 s (36 k-points, spin-polarised) and 37 s (120 k-points, light settings) on 4 vCPUs (Intel Xeon).", "r²SCAN single point, 15 runs (spin-polarised): from 10 s (24 atoms, 60 k-points, light settings) to 2.1 min (48 atoms, 36 k-points, light settings) on 16 vCPUs, summing to 8.8 min.", "r²SCAN relaxation (12 atoms, 144 k-points, spin-polarised, 6 steps): 21 s on 16 vCPUs (AMD EPYC).", "r²SCAN single point with band energies (12 atoms, 320 k-points, bands at 251 k-points, spin-polarised): 64 s on 16 vCPUs (Intel Xeon).", "Together these used 2.8 vCPU-hours."]}}